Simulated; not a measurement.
{"formula": "KCr(C2O4)2·2H2O", "space_group": "C2/m", "property": "band gap and magnetic moments under pressure", "method": {"name": "r²SCAN+U (U = 1 eV on Cr), from cells of slightly less and more volume with the shape and atoms relaxed, at 0 K", "program": "dft", "known_error": "In our tests of r²SCAN on nine mostly stiff crystals without moments, the gap's dE/d ln V was on average 1.0 eV from the measured one and its dE/dP 7 meV per GPa, though a soft crystal's error per GPa can be many times that, and those tests say nothing of a magnet's slopes."}, "notes": ["The remaining notes are on the crystal's structure and ground state.", "In our tests on oxides, the gap in r²SCAN with a U missed measured ones by 0.5 eV on average, and was about as often too wide as too narrow.", "r²SCAN+U can choose the wrong magnetic order, or give one to a crystal that really has none."], "caution": "Some of these results are doubtful; see the notes after them.", "structure": {"cell": {"a": 6.593, "b": 7.164, "c": 9.932, "beta": 91.36}, "sites": [["K", "2a", 0, 0, 0], ["Cr", "2d", 0, 0.5, 0.5], ["H", "8j", 0.1503, 0.1129, 0.4013], ["C", "8j", 0.1298, 0.3915, 0.2466], ["O", "4i", 0.2085, 0, 0.4449], ["O", "8j", 0.0624, 0.3194, 0.3574], ["O", "8j", 0.1907, 0.3032, 0.1512]], "relaxed_in": "r²SCAN+U (U = 1 eV on Cr)", "starting_structure": "a measured one from the Crystallography Open Database"}, "values": {"gap_slope_with_pressure_meV_per_GPa": -38.1, "gap_slope_with_log_volume_eV": 0.74, "least_direct_gap_slope_with_log_volume_eV": null, "log_moment_slope_with_log_volume": 0.02, "hydrostatic_bulk_modulus_GPa": 19.3}, "ground_state": {"method": "r²SCAN+U", "program": "dft", "energy_above_hull_meV_per_atom": 54, "band_gap_eV": 3.59, "magnetic_order": "ferromagnetic", "kind_of_order_is_decided_in_this_method": false}, "notes_on_the_results": {"notes": ["With 2% less and more volume (steps of 0.02 in ln V), and the shape and atoms relaxed, in the same magnetic order, the pressure changes by +0.41 and −0.36 GPa, which is a bulk modulus of 19.3 GPa. Each 1% of volume changes a by 0.46%, b by 0.05% and c by 0.48%, and the angles too.", "The r²SCAN+U gap changes by −15 meV when squeezed and by +14 meV when stretched, so dE/d ln V is 0.74 eV and dE/dP is −38.1 meV per GPa.", "The least direct gap changes by −5 meV when squeezed and by −8 meV when stretched. Those make no single slope. The squeezed side alone gives a dE/d ln V of 0.27 eV and the stretched side −0.41, and neither counts as a result.", "The integral of the spin density's size, which is 0.16 μB per atom, changes by −0.04% when squeezed and by +0.04% when stretched, so d ln m/d ln V is 0.02. The net moment doesn't change.", "A slope of under 1 eV in the volume is within the method's error, so even its sign is unsure.", "The remaining notes are on the crystal's structure and ground state.", "The magnetic order is undecided, since the lowest states are too close to rank with confidence.", "The gap depends on the order: in r²SCAN+U and on the same k-points, another state, with opposed spins and no net moment, has a gap that is 0.08 eV wider."]}, "run_times": {"this_property": ["r²SCAN+U relaxation in a fixed cell, 9 runs (20 atoms, 192 k-points, spin-polarised): from 20 s (2 steps) to 42 s (6 steps) on 16 vCPUs (AMD EPYC), summing to 4.5 min.", "r²SCAN+U single point with band energies, 3 runs (20 atoms, 192 k-points, spin-polarised): from 18 s (bands at 56 k-points) to 20 s (bands at 39 k-points) on 16 vCPUs (AMD EPYC), summing to 58 s.", "Together these used 87 vCPU-minutes."]}}